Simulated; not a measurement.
{"formula": "BaZn2Ga3", "space_group": "P6/mmm", "property": "orbital make-up of the electronic states", "method": {"name": "r²SCAN, with Löwdin's projections of the states", "program": "our DFT code", "known_error": "In our tests on 61 crystals, our DFT code and VASP agreed within 0.05 eV on a centre and 1 point on a share nine times in ten, but another choice of orbitals often changes a share by 10 to 60% of itself, and typically moves a centre by 0.1 eV, or by 0.3 for an early metal's d and 0.7 for a metal's p."}, "notes": ["Our DFT code projects the states on free atoms' orbitals, made orthogonal by Löwdin's method, and our own script averages over energy, so counts and shares are approximate.", "A shell's centre is the mean energy of the middle 80% of its filled states, over all its element's atoms, and its marks are the means around their 10% and 90% points. Its count includes its share of the bonds, so a formally empty shell has one too.", "In our tests against measurement (in arXiv:1505.05245 and arXiv:2007.11150), r²SCAN put the d states of Zn and Cd 1.6 to 3.2 eV too high.", "Energies are from the Fermi level, and states are counted down to −17 eV. A shell may have gaps between its marks, so its centre is a mean and needn't be a level. Weight in a distant band can pull a mark far out, and the centre too.", "Densities of states are of both spins, and are converged to about 5%, except beside narrow peaks and in dips. Those at the Fermi level are averaged over about 0.1 eV, so beside a steep edge they take in its tail.", "The rest of the states lies in shells that aren't named, such as most elements' outer s, or in no orbital, as between the atoms. Most metals' empty p shells aren't projected on, so their neighbours' counts and shares take in part of that weight.", "The empty d shell of Ba is projected on for the shares, and not for the counts.", "The d shell of Ba is wide enough to take in part of the neighbours' states, so its weight at the Fermi level can be too high.", "These states are calculated without spin–orbit coupling, which would split Ba 5p."], "structure": {"cell": {"a": 5.859, "c": 4.164}, "sites": [["Ba", "1a", 0, 0, 0], ["Zn", "2c", "1/3", "2/3", 0], ["Ga", "3g", 0.5, 0, 0.5]], "relaxed_in": "r²SCAN", "starting_structure": "a calculated one from the Alexandria database"}, "values": {"filled_shells": {"Ba 5p": {"electrons_per_atom": 6.0, "centre_eV": -13.75, "lower_mark_eV": -13.9, "upper_mark_eV": -12.6}, "Zn 3d": {"electrons_per_atom": 10.0, "centre_eV": -7.81, "lower_mark_eV": -8.1, "upper_mark_eV": -7.5}, "Ga 4s": {"electrons_per_atom": 1.4, "centre_eV": -6.12, "lower_mark_eV": -9.4, "upper_mark_eV": -2.0}, "Ga 4p": {"electrons_per_atom": 2.7, "centre_eV": -3.2, "lower_mark_eV": -8.4, "upper_mark_eV": -0.6}}, "states_at_the_fermi_level_per_eV_per_atom": 0.36, "mean_states_per_eV_per_atom_in_ranges_from_the_fermi_level": {"−1.5 to 0 eV": 0.36, "−0.3 to 0 eV": 0.36, "0 to 0.3 eV": 0.36, "0 to 1.5 eV": 0.35}, "shares_at_the_fermi_level_percent": {"Ga 4p": 51, "Ba 5d": 20, "Ga 4s": 13, "Zn 3d": 1, "the rest": 15}, "states_at_the_fermi_level_per_eV_per_atom_of_its_element": {"Ba 5d": 0.43, "Zn 3d": 0.012, "Ga 4s": 0.092, "Ga 4p": 0.36}}, "ground_state": {"method": "r²SCAN", "program": "our DFT code", "energy_above_hull_meV_per_atom": 124, "magnetic_order": "none"}, "notes_on_the_results": {"notes": ["Within 1.5 eV of the Fermi level the density of states, per eV and atom and averaged over about 0.1 eV, is highest (0.55) at the lower end of that range. Within 1.5 eV of the Fermi level it is lowest (0.26) at +0.75 eV."]}, "run_times": {"this_property": ["Our DFT code, r²SCAN single point with density of states, 2 runs (6 atoms, 441 k-points, 2,704-point k-mesh for the density of states): 36 to 57 s each on 4 vCPUs (Intel Xeon).", "Of these, the runs added for the analysis of the shells (methods run: r²SCAN) used 3.8 vCPU-minutes.", "Of these, the runs added for the analysis of the Fermi level (methods run: r²SCAN) used 2.4 vCPU-minutes.", "A calculation may also rest on runs that weren't added for it."]}}